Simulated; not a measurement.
{"material": "amorphous SiO₂/largely crystalline HfO₂ with an oxide layer of 50% V and 50% Y", "family": "dipole layers between amorphous silica and largely crystalline hafnia", "design": {"dopant": "V", "codopant": "Y", "share": 50}, "added_cations_1e14_per_cm2": {"V": 3.63, "Y": 3.63}, "method": "Learned potentials made this structure. NEP89 quenched the two films, and PET-MAD relaxed them, and then, with every mass set to 25 u, melted the middle of the stack at 5000 K, held it at 3200 K for 4.5 ps, cooled it to 1400 K in 9 ps and then to 100 K, and relaxed it. r²SCAN at 500 eV (PAW, Γ point, dipole correction) then relaxed it for up to 12 steps, towards 0.12 eV/Å. Atoms tagged 0 stayed where the potentials put them, and those tagged 2 moved as one body. The undoped stacks' and crystalline oxides' values were calculated beforehand in the DFT code, with the same PAW files. A threshold shift is the vacuum step of a blank, which is the same stack with a layer of HfO₂, less this stack's.", "check_against_measurements": "This method missed its check: for six elements, differences between mean shifts were 0.32 V off, where 0.25 was allowed and predicting no change gives 0.44. That supports a large change's direction, and not its size. The other quantities are unchecked. No measured shift was compared for V. Measured with Y alone, in other stacks: −0.14 V for 0.1 nm of its oxide, and −0.22 V for 0.7 nm (Zheng et al., IEEE Transactions on Electron Devices, 2022).", "limits": "There is no silicon channel, gate metal or fixed charge, and the layer was put at the interface by hand. The potentials have no explicit long-range electrostatics. PET-MAD's energies favour large dipoles more than r²SCAN's do, so it probably exaggerates differences between layers. The slab's free faces can set its gap. The melt's height is fixed by an assumed volume for each oxide, which the added thickness mostly repeats.", "note": "This is one small glass. Its step scatters from glass to glass by 0.6 to 1.2 V, depending on the layer, so only the mean of many is a prediction. A state's shares are as the DFT code divides it among the atoms, and another division would give other shares.", "zero_of_the_shifts": "The blank only adds HfO₂ to HfO₂, which should shift nothing, yet its vacuum step lies 0.26 ± 0.05 V from that of the stack with no layer, for an unknown cause. So the zero of these shifts is unsure by about that much, and those from the blank were mostly more negative than the measured ones. This layer's mean shift is negative from the blank and positive from the stack with no layer, so the calculation doesn't show which way it moves a threshold.", "threshold_shift_of_all_cells_V": {"mean": -0.261, "standard_error": 0.068, "cells": 127, "mean_from_the_stack_with_no_layer": 0.007}, "r2SCAN": {"vacuum_step_hafnia_less_silica_eV": -2.47, "slab_gap_eV": 1.612, "highest_filled_state_shares": {"O": 0.95, "Si": 0.05, "Hf": 0.0, "V": 0.0, "Y": 0.01}, "lowest_empty_state_shares": {"O": 0.27, "Si": 0.01, "Hf": 0.02, "V": 0.7, "Y": 0.0}, "threshold_shift_V": 1.118, "largest_force_left_eV_per_angstrom": 0.241, "dopants": {"V": {"effective_coordination_number": 3.92, "oxygen_bond_angstrom": 1.735, "share_of_its_oxygens_on_Si": 0.19, "share_of_its_oxygens_on_Hf": 0.56}, "Y": {"effective_coordination_number": 5.37, "oxygen_bond_angstrom": 2.245, "share_of_its_oxygens_on_Si": 0.32, "share_of_its_oxygens_on_Hf": 0.53}}, "Si_O_Si_bridges": 44, "oxygens_on_one_Si": 8, "O_O_bonds": 0}, "structure_from_the_learned_potentials": {"cell_angstrom": [10.5, 10.5, 29.0], "elements": "O O O O Si O O Si O Si O Si O O O O O Si Si O O Si Si Si O Si O O O Si O O O Si Si O O O Si O Si O O Si O Si O O Si O O O O O Si O O O O O O Si O Si Si O O O Si O O Si O O Hf O O O O O Hf O Hf Hf O O O Hf Hf O Hf Hf O O Hf Hf O O O O O O O O O Hf O O Hf Hf O O O O O O O Hf O O O Hf Hf Hf O Hf Hf O O O Hf O O O Hf O O O Hf O Hf O Hf O V Y O O O V Y O V Y V O O Y O O O O O O O O O O", "tags": "111010101100111010101010011111110101000001110000000000011001110011110001112212122212112122222111111122121221212212112121112111222212211221112122111111111111111111111111", "positions_angstrom": [[3.02, 5.419, 11.468], [7.604, 7.922, 9.683], [10.105, 2.989, 12.183], [5.884, 2.443, 5.313], [0.459, 1.893, 11.399], [0.564, 1.267, 5.228], [7.356, 3.045, 12.167], [8.22, 1.629, 8.113], [9.258, 6.203, 8.897], [3.185, 5.996, 10.013], [4.979, 0.571, 7.079], [3.121, 4.092, 7.496], [6.778, 7.977, 12.191], [0.654, 9.138, 9.764], [1.196, 8.776, 12.448], [8.508, 2.124, 5.074], [9.234, 8.715, 11.564], [9.2, 8.319, 5.69], [1.729, 8.343, 8.816], [8.0, 7.351, 5.084], [5.4, 0.517, 9.787], [5.835, 0.018, 8.332], [8.04, 7.715, 11.225], [1.862, 1.843, 8.59], [3.276, 1.653, 5.444], [4.435, 8.05, 8.724], [8.171, 1.858, 9.722], [3.349, 4.843, 8.89], [0.224, 4.987, 10.705], [1.814, 9.453, 13.799], [8.065, 4.307, 9.971], [1.91, 6.887, 9.48], [7.012, 6.582, 7.361], [9.275, 5.329, 10.232], [3.934, 6.487, 5.983], [3.186, 9.072, 8.973], [9.583, 1.3, 7.31], [5.411, 6.386, 5.289], [4.66, 1.943, 6.263], [0.157, 7.94, 5.041], [6.974, 6.236, 5.76], [10.499, 0.396, 11.678], [3.236, 1.908, 9.507], [7.314, 3.012, 10.571], [1.915, 0.639, 7.499], [9.534, 1.0, 5.706], [1.792, 3.168, 7.628], [2.84, 7.321, 5.124], [8.152, 7.243, 8.322], [7.395, 0.229, 7.925], [2.162, 9.77, 5.238], [4.149, 7.168, 7.425], [7.429, 4.682, 5.442], [3.195, 5.057, 6.208], [1.643, 8.293, 5.621], [4.409, 1.688, 11.922], [4.504, 7.0, 9.949], [9.048, 9.944, 5.439], [7.467, 2.858, 7.355], [8.57, 6.188, 11.539], [5.738, 3.013, 10.092], [3.231, 1.497, 12.988], [4.41, 3.12, 7.352], [1.981, 0.748, 5.853], [4.639, 1.846, 10.315], [0.73, 1.942, 9.772], [5.715, 8.919, 8.362], [1.929, 2.177, 12.232], [7.337, 3.072, 5.747], [9.196, 7.953, 7.293], [1.437, 8.235, 7.218], [0.183, 9.348, 11.307], [0.462, 3.907, 18.035], [0.191, 8.516, 20.255], [2.209, 0.404, 23.531], [0.456, 6.803, 23.955], [0.818, 10.426, 14.625], [2.212, 9.651, 21.947], [3.273, 0.384, 19.367], [5.71, 9.658, 21.943], [9.208, 0.406, 23.529], [5.709, 7.131, 22.144], [9.175, 7.234, 18.777], [5.709, 0.408, 23.528], [6.964, 0.984, 17.257], [4.753, 4.304, 16.044], [5.709, 1.881, 22.138], [5.282, 10.323, 19.848], [7.46, 8.245, 22.427], [7.46, 4.363, 23.9], [5.709, 5.658, 23.532], [0.461, 2.991, 22.429], [3.96, 4.362, 23.904], [8.248, 5.326, 18.796], [0.007, 4.673, 15.939], [4.32, 7.324, 18.526], [10.386, 6.45, 17.208], [5.64, 5.71, 18.908], [0.012, 5.836, 19.801], [3.339, 5.436, 18.844], [0.459, 4.361, 23.9], [9.21, 7.126, 22.134], [0.623, 2.96, 20.377], [7.462, 6.805, 23.954], [9.032, 9.286, 18.38], [7.46, 2.995, 22.426], [2.209, 7.124, 22.141], [2.308, 7.805, 18.445], [3.958, 8.243, 22.431], [9.548, 3.907, 19.644], [7.46, 9.613, 23.902], [0.458, 9.61, 23.898], [7.526, 3.53, 20.375], [2.209, 1.874, 22.139], [0.764, 0.476, 19.816], [3.995, 8.517, 20.319], [3.957, 6.804, 23.959], [4.523, 3.709, 18.561], [9.21, 1.877, 22.139], [4.56, 7.031, 16.599], [3.45, 3.017, 20.062], [1.426, 5.774, 18.4], [3.959, 2.994, 22.429], [3.265, 6.637, 15.164], [3.492, 2.262, 14.45], [2.031, 9.33, 19.834], [2.209, 5.654, 23.532], [5.709, 4.409, 21.945], [3.958, 1.554, 23.955], [3.96, 9.612, 23.904], [1.903, 2.025, 19.038], [7.458, 1.555, 23.953], [9.207, 9.654, 21.944], [7.277, 0.337, 19.948], [6.901, 5.535, 20.333], [9.21, 4.404, 21.943], [0.459, 1.552, 23.958], [0.799, 2.837, 15.409], [9.315, 10.457, 19.918], [7.767, 7.291, 17.264], [9.209, 5.657, 23.526], [1.275, 0.962, 17.318], [0.46, 8.24, 22.426], [2.211, 4.403, 21.948], [7.133, 1.962, 18.553], [8.535, 4.382, 13.321], [8.584, 4.277, 15.673], [6.653, 8.722, 14.864], [2.249, 8.232, 14.762], [0.408, 1.145, 15.869], [7.388, 9.355, 16.844], [4.65, 7.107, 13.782], [3.287, 3.647, 15.558], [1.385, 4.523, 12.438], [6.304, 7.476, 13.802], [7.083, 6.038, 14.318], [3.039, 10.431, 13.324], [6.979, 5.384, 16.637], [5.579, 9.074, 18.331], [5.438, 1.812, 19.223], [6.558, 3.478, 17.85], [2.11, 5.299, 16.37], [2.962, 4.754, 14.226], [0.032, 5.231, 14.04], [9.337, 0.849, 16.133], [7.617, 7.418, 20.296], [8.948, 1.933, 18.948], [3.098, 2.934, 17.373]]}, "structure_after_r2SCAN": {"cell_angstrom": [10.5, 10.5, 29.0], "elements": "O O O O Si O O Si O Si O Si O O O O O Si Si O O Si Si Si O Si O O O Si O O O Si Si O O O Si O Si O O Si O Si O O Si O O O O O Si O O O O O O Si O Si Si O O O Si O O Si O O Hf O O O O O Hf O Hf Hf O O O Hf Hf O Hf Hf O O Hf Hf O O O O O O O O O Hf O O Hf Hf O O O O O O O Hf O O O Hf Hf Hf O Hf Hf O O O Hf O O O Hf O O O Hf O Hf O Hf O V Y O O O V Y O V Y V O O Y O O O O O O O O O O", "tags": "111010101100111010101010011111110101000001110000000000011001110011110001112212122212112122222111111122121221212212112121112111222212211221112122111111111111111111111111", "positions_angstrom": [[2.959, 5.379, 11.444], [7.592, 7.926, 9.665], [10.099, 2.809, 12.178], [5.884, 2.443, 5.313], [0.423, 1.715, 11.368], [0.564, 1.267, 5.228], [7.294, 3.007, 12.062], [8.22, 1.629, 8.113], [9.269, 6.21, 8.891], [3.162, 5.977, 10.0], [4.979, 0.571, 7.079], [3.121, 4.092, 7.496], [6.661, 7.851, 12.099], [0.535, 9.032, 9.7], [1.194, 8.595, 12.302], [8.508, 2.124, 5.074], [9.182, 8.573, 11.629], [9.2, 8.319, 5.69], [1.69, 8.297, 8.808], [8.0, 7.351, 5.084], [5.403, 0.513, 9.787], [5.835, 0.018, 8.332], [7.976, 7.631, 11.199], [1.862, 1.843, 8.59], [3.276, 1.653, 5.444], [4.404, 8.047, 8.733], [8.165, 1.851, 9.716], [3.358, 4.821, 8.895], [0.12, 4.834, 10.688], [1.863, 9.257, 13.626], [7.981, 4.299, 9.845], [1.872, 6.835, 9.46], [7.012, 6.582, 7.361], [9.215, 5.268, 10.166], [3.934, 6.487, 5.983], [3.133, 9.039, 9.014], [9.583, 1.3, 7.31], [5.411, 6.386, 5.289], [4.66, 1.943, 6.263], [0.157, 7.94, 5.041], [6.974, 6.236, 5.76], [10.412, 0.24, 11.622], [3.216, 1.906, 9.512], [7.255, 3.005, 10.476], [1.915, 0.639, 7.499], [9.534, 1.0, 5.706], [1.792, 3.168, 7.628], [2.84, 7.321, 5.124], [8.152, 7.243, 8.322], [7.395, 0.229, 7.925], [2.162, 9.77, 5.238], [4.149, 7.168, 7.425], [7.429, 4.682, 5.442], [3.195, 5.057, 6.208], [1.643, 8.293, 5.621], [4.428, 1.662, 11.886], [4.47, 6.988, 9.955], [9.048, 9.944, 5.439], [7.467, 2.858, 7.355], [8.495, 6.1, 11.473], [5.686, 3.024, 10.006], [3.243, 1.258, 12.879], [4.41, 3.12, 7.352], [1.981, 0.748, 5.853], [4.63, 1.838, 10.278], [0.717, 1.859, 9.759], [5.679, 8.926, 8.387], [1.907, 1.925, 12.188], [7.337, 3.072, 5.747], [9.196, 7.953, 7.293], [1.437, 8.235, 7.218], [0.11, 9.198, 11.252], [0.243, 3.6, 17.715], [0.067, 8.02, 19.928], [2.069, -0.094, 23.21], [0.317, 6.304, 23.635], [0.895, 10.323, 14.379], [2.073, 9.153, 21.626], [3.169, -0.089, 19.168], [5.57, 9.16, 21.623], [9.068, -0.093, 23.208], [5.57, 6.633, 21.824], [9.088, 6.816, 18.526], [5.569, -0.09, 23.207], [7.11, 0.539, 16.825], [4.599, 3.891, 16.103], [5.569, 1.383, 21.817], [5.161, 9.898, 19.59], [7.321, 7.747, 22.106], [7.32, 3.864, 23.58], [5.569, 5.159, 23.212], [0.321, 2.492, 22.108], [3.821, 3.864, 23.583], [8.162, 4.916, 18.567], [-0.053, 4.484, 15.747], [4.207, 6.836, 18.3], [10.341, 6.158, 17.025], [5.569, 5.229, 18.59], [-0.1, 5.392, 19.59], [3.257, 5.0, 18.736], [0.32, 3.862, 23.58], [9.07, 6.628, 21.814], [0.521, 2.52, 20.053], [7.323, 6.307, 23.634], [8.884, 8.863, 18.086], [7.32, 2.496, 22.106], [2.07, 6.625, 21.82], [2.222, 7.338, 18.149], [3.818, 7.745, 22.11], [9.424, 3.448, 19.312], [7.32, 9.114, 23.582], [0.318, 9.112, 23.577], [7.371, 3.051, 20.056], [2.07, 1.375, 21.819], [0.652, -0.012, 19.511], [3.854, 8.024, 20.033], [3.818, 6.305, 23.638], [4.488, 3.248, 18.288], [9.071, 1.378, 21.819], [4.517, 6.652, 16.357], [3.507, 2.527, 19.887], [1.355, 5.325, 18.247], [3.819, 2.496, 22.108], [3.138, 6.384, 14.991], [3.492, 1.928, 14.378], [1.896, 8.845, 19.531], [2.069, 5.156, 23.212], [5.569, 3.911, 21.625], [3.819, 1.055, 23.634], [3.821, 9.114, 23.584], [1.908, 1.55, 18.878], [7.319, 1.057, 23.632], [9.067, 9.156, 21.624], [7.144, -0.093, 19.623], [6.792, 5.074, 20.046], [9.071, 3.905, 21.622], [0.32, 1.054, 23.638], [1.143, 2.781, 15.206], [9.187, 10.029, 19.607], [7.661, 6.824, 17.009], [9.069, 5.158, 23.206], [1.213, 0.688, 17.095], [0.321, 7.742, 22.106], [2.072, 3.904, 21.627], [7.074, 1.47, 18.166], [8.544, 4.288, 13.134], [8.55, 4.077, 15.394], [6.3, 8.41, 14.719], [2.224, 8.067, 14.654], [0.553, 1.088, 15.584], [7.057, 8.816, 16.695], [4.44, 6.779, 13.509], [3.117, 3.329, 15.398], [1.39, 4.321, 12.324], [6.074, 7.192, 13.604], [6.911, 5.787, 14.112], [3.129, 10.161, 13.107], [6.815, 4.969, 16.348], [5.404, 8.63, 18.109], [5.324, 1.265, 18.687], [6.572, 3.006, 17.523], [2.053, 5.047, 16.214], [3.022, 4.46, 14.082], [0.084, 5.126, 13.888], [9.48, 1.196, 15.714], [7.449, 6.998, 20.012], [8.865, 1.455, 18.67], [2.913, 2.574, 17.296]]}, "run_times": ["melt and quench of 2 cells with the learned potential PET-MAD, 64 runs (168 atoms): 2,280 to 5,525 s each on 4 vCPUs (AMD EPYC, Intel Xeon).", "r²SCAN relaxation, 128 runs (168 atoms): 89 to 735 s each on 16 vCPUs (AMD EPYC, Intel Xeon).", "HSE06 single point, 4 runs (168 atoms): 454 to 712 s each on 16 vCPUs (AMD EPYC)."]}